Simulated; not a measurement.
{"formula": "Tl4TeBr2", "space_group": "I-42d", "property": "orbital make-up of the electronic states", "method": {"name": "r²SCAN+rVV10, with Löwdin's projections of the states", "program": "our DFT code", "known_error": "In our tests on 61 crystals, our DFT code and VASP agreed within 0.05 eV on a centre and 1 point on a share nine times in ten, but another choice of orbitals often changes a share by 10 to 60% of itself, and typically moves a centre by 0.1 eV, or by 0.3 for an early metal's d and 0.7 for a metal's p."}, "notes": ["Our DFT code projects the states on free atoms' orbitals, made orthogonal by Löwdin's method, and our own script averages over energy, so counts and shares are approximate.", "A shell's centre is the mean energy of the middle 80% of its filled states, over all its element's atoms, and its marks are the means around their 10% and 90% points. Its count includes its share of the bonds, so a formally empty shell has one too.", "Energies are from the valence-band top, and states are counted down to −17 eV. A shell may have gaps between its marks, so its centre is a mean and needn't be a level. Weight in a distant band can pull a mark far out, and the centre too.", "The shares of the highest filled and the lowest empty state are means over any states that are degenerate with them. Those within 0.3 eV can differ, since a flatter band nearby can outweigh that state.", "The rest of the states lies in shells that aren't named, such as most elements' outer s, or in no orbital, as between the atoms.", "These states are calculated without spin–orbit coupling, which would split Br 4p, Te 5p and Tl 6p.", "The remaining notes are on the crystal's structure and ground state.", "Without spin–orbit coupling, the gap in r²SCAN+rVV10 of a halide of Tl or Pb is typically about 10% too narrow.", "With spin–orbit coupling a gap in r²SCAN+rVV10 is usually too narrow, so it needn't be nearer the real one than the gap without."], "structure": {"cell": {"a": 9.708, "c": 10.026}, "sites": [["Tl", "16e", 0.0736, 0.1732, 0.2999], ["Te", "4a", 0, 0, 0], ["Br", "8d", 0.3581, 0.25, 0.125]], "relaxed_in": "r²SCAN+rVV10", "starting_structure": "a calculated one from the Alexandria database"}, "values": {"filled_shells": {"Tl 6s": {"electrons_per_atom": 1.9, "centre_eV": -4.72, "lower_mark_eV": -6.1, "upper_mark_eV": -1.2}, "Tl 6p": {"electrons_per_atom": 1.0, "centre_eV": null, "lower_mark_eV": null, "upper_mark_eV": -0.6}, "Te 5s": {"electrons_per_atom": 1.7, "centre_eV": -10.05, "lower_mark_eV": -11.4, "upper_mark_eV": -7.4}, "Te 5p": {"electrons_per_atom": 4.4, "centre_eV": -1.31, "lower_mark_eV": -4.7, "upper_mark_eV": -0.3}, "Br 4p": {"electrons_per_atom": 5.3, "centre_eV": -2.8, "lower_mark_eV": -4.7, "upper_mark_eV": -1.7}}, "shares_within_0.3_eV_of_the_valence_band_top_percent": {"Te 5p": 52, "Tl 6s": 23, "Tl 6p": 15, "Br 4p": 8, "the rest": 1}, "shares_within_0.3_eV_of_the_conduction_band_bottom_percent": {"Tl 6p": 78, "Br 4p": 3, "Te 5s": 3, "Te 5p": 3, "Tl 6s": 2, "the rest": 11}, "shares_of_the_highest_filled_state_percent": {"Te 5p": 51, "Tl 6s": 31, "Tl 6p": 11, "Br 4p": 6, "the rest": 1}, "shares_of_the_lowest_empty_state_percent": {"Tl 6p": 80, "Te 5s": 4, "Tl 6s": 2, "Te 5p": 1, "Br 4p": 1, "the rest": 12}}, "ground_state": {"method": "r²SCAN+rVV10", "program": "our DFT code", "energy_above_hull_meV_per_atom": 27, "magnetic_order": "none"}, "notes_on_the_results": {"notes": ["Part of Tl 6p lies far down, among the s bands, which pull its lower mark down to −12.4 eV, and can pull its centre too, which comes out at −3.86 eV, so neither is given as a value."]}, "run_times": {"this_property": ["Our DFT code, r²SCAN+rVV10 single point with density of states (14 atoms, 4×4×4 k-mesh, 8×8×8 k-mesh for the density of states): 33 s on 16 vCPUs (AMD EPYC)."]}}